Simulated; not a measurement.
{"formula": "Ba2WF8", "space_group": "C2/m", "property": "refractive index and optical absorption", "method": {"name": "r²SCAN+U by independent particles, moved to HSE06's gap, without excitons, local fields, phonons or spin–orbit coupling", "program": "dft", "known_error": "We have no test on magnets, and in our tests on 54 other crystals with direct gaps over 1.2 eV, it missed the refractive index measured below the gap by 3% on average."}, "notes": ["Those differ slightly, which adds to the error of any difference between the runs, and can by itself fail a check.", "In a magnet one shift for all transitions is crude, and those within an ion's own shell, which colour many such crystals, are missing. If p, d or f levels of W form a band edge, spin–orbit coupling mixes them, which can brighten a weak or forbidden transition, though not one that parity forbids, and can shrink the spread between polarisations.", "Spin–orbit coupling, which is left out, may change the gap and this spectrum.", "The onsets share the error of HSE06's gap. In our one test on a magnet of a 4d or 5d metal HSE06's gap was about 2 eV wider than the measured one, and in 44 magnetic insulators of 3d metals it missed by 0.7 eV on average.", "Coordinates of k are in the reciprocal axes of the conventional cell.", "The remaining notes are on the crystal's structure and ground state.", "The gap in r²SCAN+U may be too narrow, but a U on Mo or W can also open a gap in a crystal that is really a metal.", "The magnetic orders were compared without spin–orbit coupling, which is strong on W, and can change which is lowest.", "r²SCAN+U can choose the wrong magnetic order, or give one to a crystal that really has none."], "caution": "The crystal's structure or ground state is in some doubt; see the notes after the results.", "values": {"refractive_index_at_long_wavelengths": 1.54, "electronic_permittivity": 2.37, "refractive_index_at_589_nm": 1.55, "refractive_index_at_589_nm_by_polarisation": {"along b": 1.53, "at 34° from c": 1.56, "at 15° from a": 1.58}, "birefringence_at_long_wavelengths": 0.039, "birefringence_at_589_nm": 0.044, "abbe_number": null, "onset_of_direct_absorption_at_1_per_μm_eV": 5.45, "onset_above_band_gap_eV": 3.42, "onset_of_direct_absorption_at_10_per_μm_eV": 6.67, "direct_absorption_at_589_nm_per_μm": 0, "efficiency_of_an_ideal_solar_cell_0.5_μm_thick_by_direct_absorption_percent": 0.3}, "structure": {"cell": {"a": 10.778, "b": 7.962, "c": 4.973, "beta": 108.92}, "sites": [["Ba", "4i", 0.3374, 0, 0.6421], ["W", "2a", 0, 0, 0], ["F", "4i", 0.1113, 0, 0.7627], ["F", "4i", 0.4109, 0, 0.1929], ["F", "8j", 0.1244, 0.1663, 0.2519]], "relaxed_in": "r²SCAN+U (U = 3 eV on W)", "starting_structure": "a calculated one from the Alexandria database"}, "ground_state": {"method": "r²SCAN+U", "program": "dft", "energy_above_hull_meV_per_atom": 28, "magnetic_order": "ferromagnetic", "kind_of_order_is_decided_in_this_method": false}, "notes_on_the_results": {"notes": ["Every transition is moved down by 0.17 eV, which makes the least direct gap 2.16 eV, as in HSE06. The band gap in HSE06 is 2.04 eV, and without phonons nothing is absorbed between the two.", "The transition across r²SCAN+U's least direct gap, at a point near k = (0, 0.62, 0), is forbidden or nearly so: its Kane energy 2|p|²/m is under 0.01 eV. No transition at that point up to 3.0 eV higher has a mean Kane energy of 1 eV.", "Direct absorption that is under 1 per μm, but can still matter in a thick piece, begins at the least direct gap of 2.16 eV.", "Some polarisation reaches 1 per μm at 4.99 eV, and at 6.40 eV all of them do, a spread of 1.41 eV. The first polarisation lies along a and the last at 35° from a, 35° apart. In between, the strongest absorption falls back to 0.34 per μm, at 5.75 eV.", "Up to 9 eV, the mean ε₂, smoothed, has peaks of 0.97 at 6.8 eV, 0.91 at 7.7 eV and 1.6 at 8.8 eV.", "The mean index rises by 0.0089 from 656 to 486 nm, for an Abbe number of 62.3, which doesn't count, since the crystal absorbs at or near those wavelengths.", "Sunlight (AM1.5G) offers 13.8 mA/cm² above the band gap of 2.04 eV, of which a film 500 nm thick on a mirror, with no reflection at its front, absorbs 0.2 by direct transitions. With only the radiative loss of a perfect absorber with that gap, a film's efficiency would be 0.3%.", "The remaining notes are on the crystal's structure and ground state.", "The magnetic order is undecided, since the lowest states are too close to rank with confidence.", "The gap depends on the order: in r²SCAN+U and on the same k-points, another state, with opposed spins and no net moment, has a gap that is 0.11 eV wider."]}, "run_times": {"this_property": ["HSE06 single point with band energies (11 atoms, 36 k-points, bands at 6 k-points, spin-polarised): 35 s on 16 vCPUs (AMD EPYC).", "PBEsol+U single point, 2 runs (11 atoms, 12 k-points, spin-polarised): 8 s each on 4 vCPUs (AMD EPYC).", "PBEsol+U search for the lowest filling of the orbitals (11 atoms, 12 k-points, spin-polarised, light settings): 36 s on 4 vCPUs (AMD EPYC).", "HSE06 single point with band energies (11 atoms, 36 k-points, bands at 6 k-points, spin-polarised): 2.1 min on 16 vCPUs (AMD EPYC).", "r²SCAN+U single point with independent-particle optics, 2 runs (11 atoms, 192 k-points, spin-polarised): 26 s (1 k-point for the optics, 33 empty bands) and 6.9 min (56 empty bands) on 16 vCPUs (AMD EPYC).", "Together these used 2.7 vCPU-hours."]}}